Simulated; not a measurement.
{"formula": "YScRuSi2", "space_group": "I-4m2", "property": "Mössbauer parameters", "of": {"nucleus": "99Ru"}, "method": {"name": "r²SCAN", "program": "dft", "known_error": "In our tests its isomer shifts missed 11 measured ones by 0.06 mm/s on average, of a range of 1.9."}, "notes": ["The parameters are for atoms at rest. Velocities are for the γ ray of 89.4 keV. The coupling is eQVzz, for the excited level's tabulated quadrupole moment Q of +231 mb (Stone, IAEA, INDC(NDS)-0833, 2021).", "The isomer shift is against Ru metal, from the density at the nucleus by a straight line that is fitted to the measured shifts of 11 sites. Four of those are complex ions, which we calculated in salts of our own choice. We haven't compared this nucleus's calculated couplings with measured ones."], "structure": {"cell": {"a": 4, "c": 11.304}, "sites": [["Y", "2a", 0, 0, 0], ["Sc", "2c", 0, 0.5, 0.25], ["Ru", "2d", 0, 0.5, 0.75], ["Si", "4e", 0, 0, 0.396]], "relaxed_in": "r²SCAN", "starting_structure": "a calculated one from the Alexandria database"}, "values": {"sites": {"Ru": {"isomer_shift_mm_per_s": -0.33, "quadrupole_coupling_mm_per_s": -0.07, "Vzz_1e21_V_per_m2": -0.92, "asymmetry": 0, "Vzz_axis": "along c"}}}, "ground_state": {"method": "r²SCAN", "program": "dft", "energy_above_hull_meV_per_atom": 102, "magnetic_order": "none"}, "notes_on_the_results": {"notes": ["By Löwdin's projections, Ru's d orbitals hold 7.51 electrons, and dxy + dx²−y² − (dxz + dyz)/2 − dz² is +0.15, with z along the axis of Vzz. These counts move charge from anions to cations, so they compare only between sites with like neighbours, and to about 0.03 electron. A positive imbalance makes Vzz more positive, but uneven p orbitals, which aren't counted, often outweigh it."]}, "run_times": {"this_property": ["r²SCAN single point with electric field gradients, 2 runs (5 atoms): 30 s (2,048 k-points) and 49 s (4,608 k-points) on 4 vCPUs (Intel Xeon).", "r²SCAN single point (5 atoms, 972 k-points): 24 s on 4 vCPUs (Intel Xeon).", "Together these used 6.9 vCPU-minutes."]}}